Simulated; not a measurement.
{"formula": "CsPbPSe4", "space_group": "Pnma", "property": "surface energy and band edges", "of": {"face": "(1 1 0)", "termination": "half a plane of Se, with Se (out of PbSe) at 0.74 Å, Pb (out of PbSe) at 1.04 Å, P at 1.51 Å, half a plane of Se at 1.79 Å and Se at 1.98 Å beneath it as cut"}, "method": {"name": "r²SCAN+rVV10 on a slab", "program": "dft"}, "notes": ["The cut isn't flat, but goes round some atoms.", "The cut breaks 7.6 Cs–Se (3.53 to 3.77 Å) and 3.0 Pb–Se (3.13 Å) bonds per nm², for the two new faces together.", "The slab is bare and stoichiometric. A learned potential (PET-OMat) chose its cut and starting positions, from which r²SCAN+rVV10 relaxed it, with its middle held.", "The values leave out spin–orbit coupling.", "The remaining notes are on the crystal's structure and ground state.", "With spin–orbit coupling a gap in r²SCAN+rVV10 is usually too narrow, so it needn't be nearer the real one than the gap without."], "caution": "Some of these results are doubtful; see the notes after them.", "structure": {"cell": {"a": 18.29, "b": 7.077, "c": 6.723}, "sites": [["Cs", "4c", 0.2116, 0.25, 0.0106], ["Pb", "4c", 0.4798, 0.25, 0.7861], ["P", "4c", 0.4077, 0.25, 0.2789], ["Se", "4c", 0.0251, 0.25, 0.1444], ["Se", "4c", 0.3372, 0.25, 0.5432], ["Se", "8d", 0.114, 0.499, 0.5921]], "relaxed_in": "r²SCAN+rVV10", "starting_structure": "a calculated one from the Materials Project", "slab": {"atoms": 84, "thickness_A": 19.8, "surface_cell": {"a": 6.72, "b": 19.61, "gamma": 90.0}}}, "values": {"surface_energy_J_per_m2": null, "ionisation_energy_eV": null, "electron_affinity_eV": null}, "ground_state": {"method": "r²SCAN+rVV10", "program": "dft", "energy_above_hull_meV_per_atom": 0, "magnetic_order": "none"}, "notes_on_the_results": {"notes": ["More than 3.5 Å below the face, neighbouring atoms move 0.6 Å against each other as the slab relaxes, so it may no longer be a piece of this crystal. So its figures are unreliable, and none is given as a value.", "The remaining notes are on the crystal's structure and ground state.", "The ground state's band edges weren't searched for again with spin–orbit coupling, so its gap with that may be too wide.", "Spin–orbit coupling narrows the gap in r²SCAN+rVV10 little, if at all. In our tests on such compounds of Pb, Bi or Po, that gap was typically 20 to 30% narrower than HSE06's, which may itself be too wide."], "on_the_method": {"known_error": "None applies, since it gives no value."}}, "run_times": {"this_property": ["The learned potential PET-OMat, first guess at the structure, which DFT may not use (28 atoms): 16 s on 4 vCPUs (AMD EPYC).", "The learned potential PET-OMat, screening and relaxations of candidate slabs, 4 runs: from 92 s (at most 128 atoms, 1 face) to 13 min (at most 128 atoms, 14 faces) on 16 vCPUs (AMD EPYC), summing to 21 min.", "r²SCAN+rVV10 relaxation in a fixed cell, 6 runs (cell with vacuum): from 32 s (56 atoms, 3 k-points, 7 steps) to 2.1 min (56 atoms, 9 k-points, 5 steps) on 16 vCPUs, summing to 8.2 min.", "r²SCAN+rVV10 single point, 3 runs (28 atoms): from 35 s (4 k-points, cell with vacuum) to 48 s (9 k-points, cell with vacuum) on 4 vCPUs (Intel Xeon), summing to 2.0 min.", "r²SCAN+rVV10 single point, 8 runs: from 14 s (28 atoms, 24 k-points) to 2.2 min (84 atoms, 6 k-points, cell with vacuum) on 16 vCPUs (Intel Xeon), summing to 7.8 min.", "r²SCAN+rVV10 single point with band energies, 3 runs (cell with vacuum): from 2.8 min (56 atoms, 9 k-points, bands at 16 k-points) to 4.9 min (84 atoms, 6 k-points, bands at 10 k-points) on 16 vCPUs (Intel Xeon), summing to 12 min.", "r²SCAN+rVV10 single point with band energies, 2 runs (28 atoms, 12 k-points, bands at 1 k-point): 27 to 28 s each on 4 vCPUs (Intel Xeon).", "HSE06 single point with band energies (28 atoms, 12 k-points, bands at 3 k-points): 67 s on 32 vCPUs (Intel Xeon).", "HSE06 single point, 2 runs (cell with vacuum): 81 s (28 atoms, 4 k-points) and 4.0 min (56 atoms, 2 k-points) on 16 vCPUs (Intel Xeon).", "Together these used 15 vCPU-hours.", "These runs were for 3 cuts of its faces together."]}}